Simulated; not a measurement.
{"material": "amorphous La₀.₆Hf₀.₄O₁.₇ on InAlAs₂", "family": "amorphous insulators on silicon, germanium and other cubic channels", "design": {"channel": "InAlAs2", "host": "La", "guest": "Hf", "share": 0.4, "nitrogen": 0}, "what": "one periodic stack of amorphous La₀.₆Hf₀.₄O₁.₇ and InAlAs₂(001), with two interfaces", "formula": "Al24Hf20In24La30As40O97", "method": "A stack is periodic, with two abrupt interfaces on InAlAs₂(001), and has no native oxide, interlayer, hydrogen or fixed charge. Both of the channel's faces end in Al and In. The insulator has just enough extra anions to take the electrons of the faces' cut bonds. The channel is an unstrained, ordered cell of eight atoms, and not a random alloy. The insulator was melted and quenched between the faces by the learned potential PET-MAD, with every mass set to 25 u, under restraints that keep the channel whole, its back bonds free of anions, the anions apart and the film unpolarised. Then r²SCAN relaxed it for up to about eight steps at one k-point, with the channel's inner planes held, and lined up the two sides by the potentials at their atoms. The insulator's edges are medians over 6 cells of the glass alone, which PET-MAD quenched and r²SCAN relaxed. They are from PBE0 with 1/ε∞ of exact exchange, in one snapshot of PET-MAD's zero-point and 300 K vibrations. The channel's edges are HSE06's at r²SCAN's lattice, with the valence edge raised as spin–orbit coupling raises r²SCAN's. The code is our DFT code, but for the channel's lattice and spin–orbit shift and the glass's ε∞, which are VASP's.", "check_against_measurements": {"summary": "This method failed its check, against internal photoemission from one group on 12 channels and photoemission from seven groups on silicon. Between channels, a change in the insulator's conduction edge over the channel's valence edge was 0.68 eV off (root mean square), where 0.5 was allowed and predicting no change gives 0.70. A change of insulator was 0.69 eV off for electrons, against 0.64, and 0.87 for holes, against 0.92. Without silica, both were about twice as far off as predicting no change. Against internal photoemission, the conduction edges of insulators other than silica lay 0.5 eV too low on silicon, on average, and 0.5 eV too high on germanium. Barriers for holes were 0.7 eV too high on average, and Al₂O₃'s and HfO₂'s on silicon 0.9 to 2.3 eV too high. Nine of the alloy channels weren't compared, SiGe among them. The channel's gap, which the barrier for electrons subtracts, is unchecked, as are the density, the permittivity and the bonds.", "properties": {}}, "caveats": ["The potential feels no long-range field, and it sets where the ions near the interface end up, and so the interface's dipole. Melting eight pairs again in r²SCAN moved their mean barriers by up to 0.7 eV, and the standard errors leave that out.", "A stack has a gap if r²SCAN gives it over 0.3 eV at its one k-point. The others are averaged in, and the mean is unsound if they are the majority.", "By our own rule, a cell is partly crystallised if its cations' strongest Bragg peak is over half a perfect crystal's. Glassy ones have 0.15 to 0.4 of it, and some lie between.", "The hybrid's gaps of these glasses can miss those of real films by about 2 eV either way. Silica's is 9.9 eV against a measured 8.9 (Afanas'ev and Stesmans, 2000)."], "this_stack": {"electron_barrier_ev": 2.121, "hole_barrier_ev": 2.186, "r2scan_gap_at_one_k_point_ev": 1.854}, "mean_of_all_stacks": {"electron_barrier_ev": 2.003, "hole_barrier_ev": 2.304, "percent_with_a_gap": 100.0}, "partly_crystallised": false, "strongest_bragg_peak_of_the_cations": 0.229, "mean_atom_of_the_channel_faces": {"bonds_to_insulator_anions": 2.188, "bonds_to_insulator_cations": 0.125, "bonds_along_the_face": 0.0, "share_with_under_four_bonds": 0.062}, "largest_force_left_ev_angstrom": 0.23, "quench_ps": 13.8, "structure_from_learned_potential": {"lattice_angstrom": [[11.771, 0.0, 0.0], [0.0, 11.771, 0.0], [0.0, 0.0, 32.706]], "sites_fractional": [["Al", 0.0092, 0.005, 0.4767], ["In", 0.2542, 0.2398, 0.4457], ["Al", 0.9802, 0.5028, 0.4517], ["In", 0.2861, 0.7949, 0.4452], ["Al", 0.5069, 0.9863, 0.4441], ["In", 0.7902, 0.2888, 0.4288], ["Al", 0.4711, 0.4783, 0.4529], ["In", 0.7853, 0.7368, 0.4523], ["As", 0.1126, 0.3782, 0.4087], ["As", 0.3953, 0.1211, 0.4012], ["As", 0.1097, 0.8862, 0.4095], ["As", 0.3905, 0.6284, 0.407], ["As", 0.6072, 0.3819, 0.4049], ["As", 0.904, 0.1172, 0.4061], ["As", 0.6348, 0.8619, 0.4061], ["As", 0.8936, 0.622, 0.3992], ["Al", 0.0046, 0.2514, 0.3602], ["In", 0.2479, 0.9982, 0.36], ["Al", 0.0108, 0.7585, 0.3598], ["In", 0.249, 0.503, 0.3619], ["Al", 0.5014, 0.2507, 0.3582], ["In", 0.7548, 0.0044, 0.3606], ["Al", 0.5061, 0.7497, 0.3605], ["In", 0.7477, 0.5029, 0.3578], ["As", 0.1142, 0.125, 0.3149], ["As", 0.3858, 0.375, 0.3149], ["As", 0.1142, 0.625, 0.3149], ["As", 0.3858, 0.875, 0.3149], ["As", 0.6142, 0.125, 0.3149], ["As", 0.8858, 0.375, 0.3149], ["As", 0.6142, 0.625, 0.3149], ["As", 0.8858, 0.875, 0.3149], ["Al", 0.0, 0.0, 0.2699], ["In", 0.25, 0.25, 0.2699], ["Al", 0.0, 0.5, 0.2699], ["In", 0.25, 0.75, 0.2699], ["Al", 0.5, 0.0, 0.2699], ["In", 0.75, 0.25, 0.2699], ["Al", 0.5, 0.5, 0.2699], ["In", 0.75, 0.75, 0.2699], ["As", 0.1142, 0.375, 0.2249], ["As", 0.3858, 0.125, 0.2249], ["As", 0.1142, 0.875, 0.2249], ["As", 0.3858, 0.625, 0.2249], ["As", 0.6142, 0.375, 0.2249], ["As", 0.8858, 0.125, 0.2249], ["As", 0.6142, 0.875, 0.2249], ["As", 0.8858, 0.625, 0.2249], ["Al", 0.0, 0.25, 0.1799], ["In", 0.25, 0.0, 0.1799], ["Al", 0.0, 0.75, 0.1799], ["In", 0.25, 0.5, 0.1799], ["Al", 0.5, 0.25, 0.1799], ["In", 0.75, 0.0, 0.1799], ["Al", 0.5, 0.75, 0.1799], ["In", 0.75, 0.5, 0.1799], ["As", 0.1142, 0.125, 0.135], ["As", 0.3858, 0.375, 0.135], ["As", 0.1142, 0.625, 0.135], ["As", 0.3858, 0.875, 0.135], ["As", 0.6142, 0.125, 0.135], ["As", 0.8858, 0.375, 0.135], ["As", 0.6142, 0.625, 0.135], ["As", 0.8858, 0.875, 0.135], ["Al", 0.0089, 0.9946, 0.0936], ["In", 0.256, 0.2468, 0.0885], ["Al", 0.0076, 0.4943, 0.0895], ["In", 0.2601, 0.7408, 0.0889], ["Al", 0.4995, 0.9985, 0.0885], ["In", 0.7447, 0.2576, 0.0895], ["Al", 0.4957, 0.5053, 0.0879], ["In", 0.7499, 0.7452, 0.0889], ["As", 0.1249, 0.3707, 0.0423], ["As", 0.4023, 0.1359, 0.0394], ["As", 0.1249, 0.8865, 0.0443], ["As", 0.4032, 0.636, 0.0409], ["As", 0.6172, 0.3862, 0.0391], ["As", 0.8997, 0.1255, 0.0544], ["As", 0.5998, 0.859, 0.0429], ["As", 0.9012, 0.6313, 0.0447], ["Al", 0.9976, 0.2403, 0.0034], ["In", 0.2781, 0.9939, 0.9991], ["Al", 0.0434, 0.7346, 0.0015], ["In", 0.256, 0.5171, 0.0023], ["Al", 0.553, 0.2309, 0.9921], ["In", 0.7491, 0.0016, 0.0209], ["Al", 0.5178, 0.8342, 0.9705], ["In", 0.7896, 0.4848, 0.0015], ["O", 0.3981, 0.9155, 0.4713], ["La", 0.6915, 0.5153, 0.5385], ["Hf", 0.7896, 0.739, 0.7593], ["O", 0.1879, 0.979, 0.646], ["Hf", 0.1619, 0.2935, 0.5941], ["O", 0.8987, 0.0838, 0.5026], ["O", 0.1331, 0.6328, 0.9818], ["O", 0.9162, 0.0816, 0.7127], ["La", 0.3191, 0.3836, 0.7958], ["O", 0.8118, 0.3327, 0.5654], ["O", 0.8472, 0.522, 0.9389], ["O", 0.0177, 0.2141, 0.8585], ["O", 0.8186, 0.6606, 0.7074], ["O", 0.8971, 0.3384, 0.9853], ["La", 0.5853, 0.842, 0.8775], ["La", 0.0225, 0.6552, 0.6891], ["O", 0.1829, 0.5276, 0.8529], ["O", 0.9485, 0.7902, 0.775], ["La", 0.0362, 0.1032, 0.6545], ["O", 0.8808, 0.4002, 0.4706], ["O", 0.1852, 0.2804, 0.5265], ["O", 0.3856, 0.885, 0.8673], ["La", 0.1941, 0.8628, 0.5914], ["O", 0.8054, 0.1547, 0.6512], ["O", 0.8094, 0.2727, 0.9023], ["O", 0.0913, 0.1381, 0.577], ["O", 0.386, 0.5728, 0.7754], ["O", 0.4429, 0.5472, 0.6755], ["Hf", 0.4563, 0.5871, 0.9085], ["O", 0.0282, 0.8584, 0.6938], ["Hf", 0.7468, 0.069, 0.6986], ["O", 0.2084, 0.2145, 0.6501], ["O", 0.3806, 0.0313, 0.702], ["O", 0.0114, 0.8092, 0.956], ["O", 0.7722, 0.919, 0.7355], ["O", 0.5838, 0.7453, 0.6614], ["O", 0.5331, 0.7124, 0.9394], ["La", 0.4256, 0.4134, 0.6216], ["La", 0.3691, 0.0861, 0.632], ["La", 0.1452, 0.5684, 0.5802], ["O", 0.1061, 0.9441, 0.5157], ["O", 0.6188, 0.7494, 0.7653], ["Hf", 0.8951, 0.4325, 0.611], ["O", 0.5988, 0.9294, 0.941], ["La", 0.577, 0.5743, 0.7909], ["O", 0.9243, 0.0262, 0.7989], ["O", 0.5435, 0.0407, 0.7656], ["La", 0.4687, 0.1913, 0.7263], ["O", 0.224, 0.6669, 0.6689], ["O", 0.521, 0.0699, 0.5802], ["O", 0.3031, 0.9968, 0.5602], ["O", 0.7012, 0.1992, 0.7345], ["O", 0.0106, 0.3108, 0.6414], ["Hf", 0.197, 0.1023, 0.5274], ["O", 0.4947, 0.6639, 0.8528], ["La", 0.6739, 0.5657, 0.6691], ["La", 0.8896, 0.3123, 0.7087], ["O", 0.9211, 0.4394, 0.8633], ["O", 0.743, 0.0079, 0.5773], ["O", 0.3989, 0.4382, 0.8657], ["O", 0.5843, 0.0384, 0.4867], ["O", 0.522, 0.8531, 0.5448], ["O", 0.8336, 0.9911, 0.9632], ["La", 0.5665, 0.3289, 0.8761], ["La", 0.2364, 0.8875, 0.7106], ["O", 0.7596, 0.854, 0.8423], ["O", 0.5345, 0.3466, 0.5576], ["La", 0.6084, 0.8831, 0.6099], ["Hf", 0.1539, 0.3564, 0.6867], ["O", 0.3049, 0.6894, 0.907], ["O", 0.9511, 0.6731, 0.863], ["O", 0.5787, 0.0319, 0.8578], ["O", 0.9255, 0.8616, 0.4783], ["La", 0.3018, 0.7195, 0.821], ["O", 0.6913, 0.4299, 0.8308], ["O", 0.152, 0.8097, 0.871], ["O", 0.3291, 0.25, 0.5847], ["O", 0.026, 0.6036, 0.4866], ["O", 0.7898, 0.6148, 0.7989], ["O", 0.0919, 0.4274, 0.9257], ["O", 0.616, 0.0053, 0.668], ["La", 0.6943, 0.0954, 0.9251], ["La", 0.6688, 0.1973, 0.6014], ["La", 0.7148, 0.0232, 0.804], ["O", 0.7244, 0.208, 0.8273], ["La", 0.9598, 0.2672, 0.5204], ["O", 0.3889, 0.7439, 0.7082], ["O", 0.2173, 0.4296, 0.6304], ["Hf", 0.2452, 0.4141, 0.8967], ["O", 0.3141, 0.1896, 0.7776], ["La", 0.0296, 0.5198, 0.7991], ["O", 0.3235, 0.473, 0.5529], ["La", 0.0888, 0.6407, 0.9097], ["O", 0.0353, 0.4004, 0.5685], ["O", 0.8744, 0.3364, 0.783], ["O", 0.1895, 0.9964, 0.9381], ["O", 0.7934, 0.403, 0.659], ["O", 0.6011, 0.4983, 0.9059], ["Hf", 0.9284, 0.3816, 0.9266], ["O", 0.544, 0.2424, 0.9391], ["O", 0.9942, 0.5663, 0.6268], ["O", 0.7373, 0.7023, 0.5103], ["O", 0.53, 0.542, 0.4952], ["O", 0.1285, 0.3622, 0.7944], ["La", 0.9653, 0.868, 0.8457], ["O", 0.9887, 0.0084, 0.8984], ["Hf", 0.307, 0.5912, 0.7193], ["O", 0.6635, 0.1348, 0.9931], ["O", 0.2872, 0.4135, 0.7194], ["O", 0.3782, 0.3703, 0.4685], ["Hf", 0.0626, 0.7644, 0.5039], ["O", 0.2337, 0.7353, 0.5038], ["La", 0.7564, 0.9502, 0.515], ["O", 0.171, 0.6386, 0.7556], ["O", 0.4076, 0.8708, 0.631], ["Hf", 0.3807, 0.3258, 0.5302], ["O", 0.1952, 0.0543, 0.8462], ["Hf", 0.9965, 0.9809, 0.9561], ["O", 0.0325, 0.4603, 0.7116], ["O", 0.0517, 0.7437, 0.5621], ["La", 0.7775, 0.5831, 0.8708], ["O", 0.081, 0.2283, 0.7166], ["O", 0.2495, 0.2487, 0.8932], ["Hf", 0.8714, 0.2856, 0.8431], ["Hf", 0.4563, 0.004, 0.5291], ["O", 0.3725, 0.8734, 0.9653], ["O", 0.7648, 0.5491, 0.5992], ["La", 0.1057, 0.1634, 0.7867], ["O", 0.5059, 0.2455, 0.6518], ["Hf", 0.131, 0.1264, 0.8937], ["O", 0.0411, 0.1596, 0.9606], ["O", 0.357, 0.1511, 0.5057], ["La", 0.5271, 0.8782, 0.7212], ["La", 0.4219, 0.6701, 0.5356], ["Hf", 0.4114, 0.701, 0.6433], ["O", 0.6688, 0.4545, 0.7384], ["O", 0.5192, 0.3169, 0.7892], ["Hf", 0.6866, 0.3294, 0.7785], ["O", 0.5081, 0.6102, 0.5972], ["O", 0.3526, 0.8678, 0.7804], ["O", 0.3343, 0.4832, 0.9426], ["O", 0.2992, 0.6975, 0.5918], ["La", 0.389, 0.0325, 0.8167], ["Hf", 0.2778, 0.8568, 0.91], ["O", 0.1247, 0.985, 0.7556], ["O", 0.1146, 0.1241, 0.4728], ["Hf", 0.965, 0.9403, 0.7437]]}, "structure_after_r2scan": {"lattice_angstrom": [[11.771, 0.0, 0.0], [0.0, 11.771, 0.0], [0.0, 0.0, 32.706]], "sites_fractional": [["Al", 0.9922, 0.0004, 0.4761], ["In", 0.2418, 0.2315, 0.45], ["Al", 0.9735, 0.4986, 0.4521], ["In", 0.2789, 0.784, 0.4473], ["Al", 0.4945, 0.9874, 0.4468], ["In", 0.7788, 0.2842, 0.4288], ["Al", 0.4622, 0.4692, 0.4562], ["In", 0.7854, 0.7604, 0.443], ["As", 0.1094, 0.3751, 0.4099], ["As", 0.3874, 0.1235, 0.4033], ["As", 0.1089, 0.8801, 0.4087], ["As", 0.3893, 0.6233, 0.4086], ["As", 0.5985, 0.3794, 0.4054], ["As", 0.8995, 0.1191, 0.4054], ["As", 0.6231, 0.8713, 0.4044], ["As", 0.8919, 0.6195, 0.3985], ["Al", 0.0034, 0.2517, 0.3603], ["In", 0.2466, 0.9959, 0.3608], ["Al", 0.0099, 0.7559, 0.3595], ["In", 0.247, 0.501, 0.3628], ["Al", 0.4965, 0.2469, 0.3585], ["In", 0.7535, 0.0059, 0.3598], ["Al", 0.5017, 0.7469, 0.3607], ["In", 0.7439, 0.4993, 0.3583], ["As", 0.1142, 0.125, 0.3149], ["As", 0.3858, 0.375, 0.3149], ["As", 0.1142, 0.625, 0.3149], ["As", 0.3858, 0.875, 0.3149], ["As", 0.6142, 0.125, 0.3149], ["As", 0.8858, 0.375, 0.3149], ["As", 0.6142, 0.625, 0.3149], ["As", 0.8858, 0.875, 0.3149], ["Al", 0.0, 0.0, 0.2699], ["In", 0.25, 0.25, 0.2699], ["Al", 0.0, 0.5, 0.2699], ["In", 0.25, 0.75, 0.2699], ["Al", 0.5, 0.0, 0.2699], ["In", 0.75, 0.25, 0.2699], ["Al", 0.5, 0.5, 0.2699], ["In", 0.75, 0.75, 0.2699], ["As", 0.1142, 0.375, 0.2249], ["As", 0.3858, 0.125, 0.2249], ["As", 0.1142, 0.875, 0.2249], ["As", 0.3858, 0.625, 0.2249], ["As", 0.6142, 0.375, 0.2249], ["As", 0.8858, 0.125, 0.2249], ["As", 0.6142, 0.875, 0.2249], ["As", 0.8858, 0.625, 0.2249], ["Al", 0.0, 0.25, 0.1799], ["In", 0.25, 0.0, 0.1799], ["Al", 0.0, 0.75, 0.1799], ["In", 0.25, 0.5, 0.1799], ["Al", 0.5, 0.25, 0.1799], ["In", 0.75, 0.0, 0.1799], ["Al", 0.5, 0.75, 0.1799], ["In", 0.75, 0.5, 0.1799], ["As", 0.1142, 0.125, 0.135], ["As", 0.3858, 0.375, 0.135], ["As", 0.1142, 0.625, 0.135], ["As", 0.3858, 0.875, 0.135], ["As", 0.6142, 0.125, 0.135], ["As", 0.8858, 0.375, 0.135], ["As", 0.6142, 0.625, 0.135], ["As", 0.8858, 0.875, 0.135], ["Al", 0.0058, 0.996, 0.0939], ["In", 0.2513, 0.2501, 0.089], ["Al", 0.0033, 0.4967, 0.0898], ["In", 0.2597, 0.7418, 0.0894], ["Al", 0.4957, 0.9994, 0.0887], ["In", 0.7424, 0.259, 0.0893], ["Al", 0.4931, 0.5064, 0.0881], ["In", 0.7461, 0.749, 0.0898], ["As", 0.1153, 0.3699, 0.0431], ["As", 0.3918, 0.1337, 0.0406], ["As", 0.1225, 0.8844, 0.0477], ["As", 0.3975, 0.6349, 0.0408], ["As", 0.6092, 0.385, 0.0407], ["As", 0.8923, 0.1212, 0.0541], ["As", 0.5888, 0.8547, 0.0447], ["As", 0.8936, 0.6328, 0.0466], ["Al", 0.9832, 0.2437, 0.0044], ["In", 0.2604, 0.9985, 0.9991], ["Al", 0.0354, 0.7384, 0.0049], ["In", 0.2418, 0.5193, 0.0038], ["Al", 0.538, 0.2285, 0.9945], ["In", 0.7331, 0.0019, 0.0218], ["Al", 0.4915, 0.8281, 0.9739], ["In", 0.7777, 0.4885, 0.004], ["O", 0.3843, 0.9116, 0.471], ["La", 0.7209, 0.5363, 0.5171], ["Hf", 0.7497, 0.7336, 0.7626], ["O", 0.1503, 0.969, 0.6478], ["Hf", 0.1262, 0.2846, 0.5966], ["O", 0.8786, 0.0707, 0.5026], ["O", 0.1182, 0.6332, 0.9841], ["O", 0.8695, 0.0642, 0.7078], ["La", 0.2763, 0.3778, 0.801], ["O", 0.7918, 0.3006, 0.5659], ["O", 0.8317, 0.5208, 0.942], ["O", 0.977, 0.2189, 0.8631], ["O", 0.7791, 0.6549, 0.7111], ["O", 0.8801, 0.3412, 0.9891], ["La", 0.5482, 0.8437, 0.881], ["La", 0.9771, 0.6473, 0.6853], ["O", 0.1494, 0.5244, 0.857], ["O", 0.9084, 0.7871, 0.7783], ["La", 0.0034, 0.0945, 0.6562], ["O", 0.8653, 0.4033, 0.4703], ["O", 0.1615, 0.2744, 0.5277], ["O", 0.3455, 0.8801, 0.873], ["La", 0.1715, 0.8511, 0.5941], ["O", 0.7437, 0.1732, 0.6566], ["O", 0.7753, 0.2729, 0.9062], ["O", 0.0589, 0.1296, 0.5774], ["O", 0.3505, 0.5637, 0.78], ["O", 0.4035, 0.5371, 0.6831], ["Hf", 0.4299, 0.5823, 0.9121], ["O", 0.9866, 0.8456, 0.6961], ["Hf", 0.7003, 0.0665, 0.7002], ["O", 0.1695, 0.2084, 0.6539], ["O", 0.338, 0.0217, 0.7058], ["O", 0.9989, 0.8144, 0.9607], ["O", 0.7271, 0.9133, 0.74], ["O", 0.5434, 0.7393, 0.6675], ["O", 0.509, 0.7079, 0.9427], ["La", 0.3867, 0.3992, 0.6274], ["La", 0.3361, 0.0758, 0.6357], ["La", 0.1119, 0.5575, 0.5756], ["O", 0.0878, 0.938, 0.5152], ["O", 0.5787, 0.733, 0.7672], ["Hf", 0.8601, 0.4262, 0.607], ["O", 0.5694, 0.9279, 0.9458], ["La", 0.5397, 0.5631, 0.7973], ["O", 0.8855, 0.0247, 0.7987], ["O", 0.497, 0.0328, 0.7711], ["La", 0.4189, 0.1846, 0.7311], ["O", 0.1827, 0.6596, 0.6756], ["O", 0.4915, 0.0519, 0.5831], ["O", 0.2771, 0.986, 0.5611], ["O", 0.6589, 0.1873, 0.7404], ["O", 0.9719, 0.3055, 0.6416], ["Hf", 0.1725, 0.0946, 0.5301], ["O", 0.4706, 0.6615, 0.8574], ["La", 0.6235, 0.5603, 0.6784], ["La", 0.8405, 0.3153, 0.7066], ["O", 0.8914, 0.4419, 0.867], ["O", 0.7179, 0.9861, 0.582], ["O", 0.3706, 0.4429, 0.8683], ["O", 0.5663, 0.0287, 0.4919], ["O", 0.4898, 0.8346, 0.5484], ["O", 0.8107, 0.9856, 0.9642], ["La", 0.5322, 0.3213, 0.8789], ["La", 0.1936, 0.8772, 0.7137], ["O", 0.7242, 0.864, 0.8479], ["O", 0.4969, 0.3164, 0.5658], ["La", 0.5732, 0.872, 0.6142], ["Hf", 0.11, 0.3522, 0.6883], ["O", 0.2757, 0.6787, 0.9109], ["O", 0.9059, 0.6837, 0.8709], ["O", 0.5384, 0.0327, 0.8624], ["O", 0.9187, 0.8596, 0.4731], ["La", 0.2627, 0.7082, 0.826], ["O", 0.668, 0.4186, 0.8352], ["O", 0.1165, 0.8, 0.8757], ["O", 0.2907, 0.2354, 0.5876], ["O", 0.0101, 0.5958, 0.4897], ["O", 0.7529, 0.6124, 0.8036], ["O", 0.0669, 0.4209, 0.9298], ["O", 0.5725, 0.9941, 0.6715], ["La", 0.6676, 0.0899, 0.9258], ["La", 0.6393, 0.189, 0.5969], ["La", 0.6741, 0.0222, 0.8066], ["O", 0.6864, 0.2039, 0.8322], ["La", 0.9366, 0.2538, 0.5202], ["O", 0.3483, 0.7357, 0.7135], ["O", 0.1795, 0.4218, 0.6316], ["Hf", 0.2175, 0.4148, 0.8997], ["O", 0.2705, 0.1865, 0.7819], ["La", 0.989, 0.5181, 0.7979], ["O", 0.3014, 0.463, 0.5553], ["La", 0.046, 0.6326, 0.9127], ["O", 0.0049, 0.3898, 0.5675], ["O", 0.8367, 0.3254, 0.7843], ["O", 0.1661, 0.9998, 0.9402], ["O", 0.7556, 0.4233, 0.6559], ["O", 0.5724, 0.4898, 0.9102], ["Hf", 0.9033, 0.3732, 0.9285], ["O", 0.5184, 0.2321, 0.942], ["O", 0.9638, 0.5588, 0.6235], ["O", 0.7343, 0.727, 0.5021], ["O", 0.5268, 0.5336, 0.4975], ["O", 0.0851, 0.3609, 0.7964], ["La", 0.9317, 0.8696, 0.8475], ["O", 0.9607, 0.0083, 0.9007], ["Hf", 0.2661, 0.5826, 0.7251], ["O", 0.6534, 0.1394, 0.9956], ["O", 0.2409, 0.4062, 0.723], ["O", 0.3684, 0.3636, 0.4726], ["Hf", 0.0501, 0.7618, 0.5031], ["O", 0.2191, 0.7271, 0.5053], ["La", 0.7401, 0.9359, 0.5188], ["O", 0.1354, 0.6294, 0.7644], ["O", 0.3655, 0.8578, 0.6342], ["Hf", 0.354, 0.3114, 0.5342], ["O", 0.1461, 0.0517, 0.8459], ["Hf", 0.9742, 0.9844, 0.9579], ["O", 0.9901, 0.4597, 0.7129], ["O", 0.0275, 0.7411, 0.5604], ["La", 0.7416, 0.5796, 0.876], ["O", 0.0274, 0.2277, 0.7175], ["O", 0.2199, 0.2518, 0.888], ["Hf", 0.8305, 0.2921, 0.8457], ["Hf", 0.431, 0.986, 0.5314], ["O", 0.3453, 0.8654, 0.9693], ["O", 0.7576, 0.5403, 0.58], ["La", 0.0564, 0.1625, 0.7875], ["O", 0.4499, 0.237, 0.6607], ["Hf", 0.0973, 0.1313, 0.8937], ["O", 0.017, 0.1666, 0.9598], ["O", 0.3322, 0.1418, 0.5069], ["La", 0.4858, 0.8705, 0.7261], ["La", 0.4041, 0.6421, 0.5437], ["Hf", 0.3708, 0.6899, 0.6492], ["O", 0.6383, 0.4451, 0.741], ["O", 0.4829, 0.321, 0.7942], ["Hf", 0.6492, 0.32, 0.7815], ["O", 0.4726, 0.5989, 0.6076], ["O", 0.3043, 0.8606, 0.7856], ["O", 0.3146, 0.4726, 0.9464], ["O", 0.2634, 0.6786, 0.5966], ["La", 0.3425, 0.025, 0.8206], ["Hf", 0.241, 0.8449, 0.9154], ["O", 0.078, 0.99, 0.7523], ["O", 0.0942, 0.1197, 0.4742], ["Hf", 0.9207, 0.9335, 0.7442]]}, "definitions": "The barrier for holes is the channel's valence edge less the insulator's, and that for electrons is the insulator's conduction edge less the channel's. By our own rule, the glass's valence edge passes over one filled level for every 20 anions, which in oxides usually puts it 0.2 to 0.7 eV under the highest, and with nitrogen can put it further. Its conduction edge passes over up to as many empty levels that are spread over fewer than ten atoms.", "run_times": ["r²SCAN and HSE06 on the channel's crystal in our DFT code (8 atoms): 322 s on 16 vCPUs (Intel Xeon).", "melt, quench and vibrations of the glass with PET-MAD, 6 runs (100 atoms): 1,805 to 3,463 s each on 4 vCPUs (AMD EPYC).", "r²SCAN relaxation of the glass in our DFT code, 6 runs (100 atoms): 272 to 474 s each on 16 vCPUs (AMD EPYC, Intel Xeon).", "levels of the glass in our DFT code, once with HSE06 and twice with dielectric-dependent PBE0, 6 runs (100 atoms): 453 to 999 s each on 16 vCPUs (AMD EPYC, Intel Xeon).", "melt and quench of the insulator on the channel with PET-MAD, 10 runs (235 atoms): 519 to 1,931 s each on 16 vCPUs (AMD EPYC, Intel Xeon).", "r²SCAN relaxation of the stack in our DFT code, 10 runs (235 atoms): 306 to 987 s each on 16 vCPUs (AMD EPYC, Intel Xeon)."]}